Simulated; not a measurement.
{"series": "Guests put into the same voids of amorphous Ru₇₂B₂₈, in which only the guest changes", "guest": "Na", "host": "amorphous Ru₇₂B₂₈", "what": "One extra Na atom, put in turn into each cell's roomiest void and the roomiest that lies 4.5 Å or more from that, and the lowest way that was found out of the place in which it comes to rest. That can be the site of a host atom, which it has pushed away. These are single hops, often uphill or with neighbours moving too, and not a path across the film.", "method": "Plane-wave PAW DFT in our DFT code, in neutral cells at the host's own lattice, with a Gaussian smearing of 0.1 eV and no vibrational terms. r²SCAN relaxed the atoms to about 0.025 eV/Å, and ran climbing-image elastic bands to 0.06, at the one k-point (¼, ¼, ¼) and without the program's default test that a top has only one unstable direction. Its energies are single points with a search for lower electronic states, on a shifted 2×2×2 mesh, with a smooth cutoff centred on 510 eV, and are extrapolated to no smearing. PBEsol and RPBE have the same structures, scaled to the host's volume in that functional, with no relaxation or search of their own, so a very low barrier can come out negative. They start from r²SCAN's state, or for a foreign guest from V to Ni afresh, with a moment on it.", "search": "The learned potential PET-MAD-S 1.6 let the guest fall, up to six times, to any lower state that it found within 2 Å or behind a barrier under 0.3 eV. It then pulled it in up to 16 directions until it rested in a well 2 Å or more away, and relaxed up to six of those paths. r²SCAN ran up to four of the lowest. From r²SCAN's start, another learned potential then made bands to up to 32 points around the guest, and r²SCAN ran up to three of the lowest. Where r²SCAN met a lower start, both searches proposed again from there, for up to six rounds in all. r²SCAN's lowest band from the last start that moves the guest 1.8 Å or more is given, with any that ends in a well preferred.", "definitions": "The solution energy is the cell's with the guest, less the host's and that of an atom of the guest's element. Where the host relaxed to a lower state once the guest was taken out, that state is the reference (host_settled_by_eV). The barrier is the path's top over its start, and the top over the element is the sum of those two. Any settling of the glass along the path counts in its top and end. An element's reference is its crystal, relaxed in each functional: body-centred cubic Na. A rate is (kT/h) exp(−barrier/kT), with that prefactor assumed, for a guest that is already at the start. It ignores the hop back, and so is no rate of diffusion. Neighbours lie within 0.45 Å of the sum of the two covalent radii. Charges and volumes are Bader's, and are null where the program warned of unstable basins at or beside the guest, and for Be, whose charges proved erratic. Moments are Hirshfeld's, and in a host that is otherwise no magnet a small one on the cell alone may be an artefact. atoms_near lists those within 3.6 Å of the guest, by their x, y and z from it in Å. band is at the one k-point, and gives each image's distance of the guest from its start in Å, and its energy in eV. Of the other bands, an unfinished one was usually stopped as too high, so its top is no saddle, and one to no well ends under 0.05 eV below its top. band's_warnings are the program's own codes. estimated_change_at_a_relaxed_volume_eV comes from the pressures and the bulk modulus, and isn't included in any value.", "lab_check": "This missed its check. In 16 scored cases in Pd–Cu–Si and Fe–Ni–B glasses, the main method's mean barrier was on average 58% from the measured activation energy of diffusion (as tabulated by Faupel et al., Rev. Mod. Phys., 2003), and too low in all, where our mark was 25%. So these single hops' barriers and rates shouldn't be taken for those of long-range diffusion. Changes between guests in one glass were off by a mean of 0.84 eV, or 95% of their measured size, and 29 of the 45 over 0.3 eV had the right sign. No solution energy was checked.", "known_errors": "Sites differ, so in nitrides and carbides a case's mean solution energy has a standard error of about 0.24 eV (34% of its typical size), and its mean barrier one of 0.23 eV (18%). In other hosts those are 0.16 eV (26%) and 0.18 eV (16%). A missed path leaves a barrier too high, and a missed site leaves a solution energy too high and usually its barrier too low. A settling of the glass that no run exposed counts as binding, and leaves a solution energy too low. The later rounds of the search lowered the first round's top by over 0.1 eV in 161 of 791 voids. In 5% of hops the motion across the top is chiefly the host's, so the barrier of the guest's own step may differ. In 15 cases, a search twice as hard from another seed moved 90 solution energies by a mean of 0.24 eV (31% of their mean size): 22 down and 14 up by over 0.1 eV, and at worst by 2.0. It moved 88 barriers by a mean of 0.29 eV (22% of their mean size): 22 down and 24 up by over 0.1 eV, and at worst by 2.5. It moved those 15 cases' mean barriers by a mean of 0.16 eV (12% of their mean size). Going from the one k-point to the mesh moved 1309 barriers of voids and vacancies by a mean of 0.05 eV (5% of their mean size), and a 3×3×3 mesh then moved 16 voids' barriers by a mean of 0.02 eV (1% of their mean size). VASP's r²SCAN, on the same structures, differed from 23 barriers by a mean of 0.005 eV (0.5% of their mean size). The test of a top's order left 13 voids' barriers unchanged, 12 of them in metallic glasses. Three more, in trial cells of nitrides, gave no comparison, as the repeat found a lower start. No larger cell was tried.", "the_host": {"cells": "3 periodic cells with no surface, chosen from four or five for a low energy and no strong Bragg peak, though so small a cell can be partly ordered or demixed. Learned potentials quenched them from the melt (NEP89, under 1 GPa, at about 10, 40 and 600 K/ps). The learned PET-MAD-S 1.6 annealed each briefly and kept whichever of 270 or more local disturbances, swaps of unlike atoms among them, lowered it, and r²SCAN relaxed it to about zero stress. Such a glass can still settle further, and a deposited film can be more porous, less pure or crystalline.", "atoms_in_a_cell": {"B": 30, "Ru": 78}, "in_r²SCAN_without_spin": {"density_g_cm3": 10.73, "one_cell's_rough_bulk_modulus_GPa": 310, "states_at_the_Fermi_level_per_eV_and_atom": 0.76, "mean_Bader_charges_e": {"B": -0.12, "Ru": 0.05}}}, "over_the_voids": {"solution_energy_eV": {"count": 6, "mean": {"PBEsol": 2.98, "RPBE": 2.79}, "r²SCAN's_range": [1.76, 3.95], "r²SCAN's_standard_error": 0.33, "methods'_agreement_beyond_0.05_eV": {"on_each_member's_sign": {"agree": 6, "disagree": 0}, "on_each_pair's_order": {"agree": 14, "disagree": 0, "too_close_to_tell": 1}}}, "barrier_eV": {"count": 6, "mean": {"r²SCAN": 1.7, "PBEsol": 1.75, "RPBE": 1.62}, "r²SCAN's_range": [0.52, 3.1], "r²SCAN's_standard_error": 0.44, "methods'_agreement_beyond_0.05_eV": {"on_each_member's_sign": {"agree": 6, "disagree": 0}, "on_each_pair's_order": {"agree": 15, "disagree": 0}}}, "top_over_the_element_eV": {"count": 6, "mean": {"r²SCAN": 4.32, "PBEsol": 4.72, "RPBE": 4.41}, "r²SCAN's_range": [3.33, 5.07], "r²SCAN's_standard_error": 0.28, "methods'_agreement_beyond_0.05_eV": {"on_each_member's_sign": {"agree": 6, "disagree": 0}, "on_each_pair's_order": {"agree": 13, "disagree": 1, "too_close_to_tell": 1}}}}, "voids": [{"cell": 1, "solution_energy_eV": {"r²SCAN": 3.15, "PBEsol": 3.35, "RPBE": 3.23}, "barrier_eV": {"r²SCAN": 0.91, "PBEsol": 1.01, "RPBE": 0.96}, "top_over_the_element_eV": {"r²SCAN": 4.05, "PBEsol": 4.36, "RPBE": 4.19}, "end_over_start_eV": {"r²SCAN": -0.15, "PBEsol": -0.06, "RPBE": -0.05}, "log10_of_the_hop's_rate_per_s": {"100 °C": {"r²SCAN": 0.7, "PBEsol": -0.8, "RPBE": 0.0, "spread": 1.5}, "400 °C": {"r²SCAN": 6.4, "PBEsol": 5.6, "RPBE": 6.0, "spread": 0.8}}, "in_r²SCAN": {"start's_distance_from_the_void_Å": 1.2, "at_the_start": {"neighbours": {"B": {"count": 1, "shortest_Å": 2.28, "mean_Å": 2.28}, "Ru": {"count": 11, "shortest_Å": 2.5, "mean_Å": 2.86}}, "charge_e": 0.73, "volume_Å³": 6.4, "moment_μB": 0.0}, "host_atoms_displaced_over_1_Å_at_the_start": {"B": 1, "Ru": 2}, "rise_in_the_cell's_pressure_on_insertion_GPa": 3.98, "estimated_change_at_a_relaxed_volume_eV": {"solution_energy": -0.19, "barrier": -0.02}, "at_the_top": {"neighbours": {"B": {"count": 5, "shortest_Å": 2.53, "mean_Å": 2.71}, "Ru": {"count": 12, "shortest_Å": 2.45, "mean_Å": 2.93}}, "charge_e": 0.76, "volume_Å³": 6.3, "moment_μB": 0.0, "atoms_near": "Ru 1.58 1.38 1.26; Ru -2.03 -1.01 -0.96; B 0.21 -1.30 -2.16; Ru 1.44 -2.05 -0.54; B 1.69 1.75 -0.96; B -1.14 0.14 -2.44; Ru -0.35 2.74 0.11; B 2.76 0.41 -0.27; Ru -2.03 1.00 1.66; B 1.84 -0.74 2.09; Ru -0.08 -0.09 2.93; Ru -2.10 -1.63 1.46; Ru 0.08 1.88 -2.49; Ru 2.19 -0.03 -2.27; Ru -2.38 1.62 -1.37; Ru -0.79 -3.20 -0.22; Ru 0.54 -2.80 1.90"}, "moving_most_across_the_top": "Ru, 2.6 Å from the guest", "at_the_end": {"neighbours": {"B": {"count": 3, "shortest_Å": 2.45, "mean_Å": 2.57}, "Ru": {"count": 12, "shortest_Å": 2.5, "mean_Å": 2.92}}, "charge_e": 0.75, "volume_Å³": 6.2, "moment_μB": 0.0}, "jump_Å": 2.68, "neighbours_left_behind": 6, "other_atoms_that_moved_over_1_Å": ["B 2.3", "Ru 1.8", "B 1.4", "B 1.4", "Ru 1.2", "Ru 1.1"], "band": [[0.0, 0.0], [0.5, 0.29], [0.9, 0.15], [1.3, 0.29], [1.6, 0.38], [2.0, 0.61], [2.3, 0.82], [2.6, 0.69], [2.5, 0.3], [2.6, -0.18], [2.7, -0.26]], "other_bands'_tops_eV": ["1.75 (unfinished)", "2.23 (unfinished)", "2.69 (unfinished)"], "moved_with_spin": false, "rise_in_the_cell's_pressure_from_start_to_top_GPa": 0.24}}, {"cell": 1, "solution_energy_eV": {"r²SCAN": 1.97, "PBEsol": 2.49, "RPBE": 2.22}, "barrier_eV": {"r²SCAN": 3.1, "PBEsol": 3.25, "RPBE": 2.96}, "top_over_the_element_eV": {"r²SCAN": 5.07, "PBEsol": 5.73, "RPBE": 5.18}, "end_over_start_eV": {"r²SCAN": 2.95, "PBEsol": 3.1, "RPBE": 2.78}, "log10_of_the_hop's_rate_per_s": {"100 °C": {"r²SCAN": -28.9, "PBEsol": -30.9, "RPBE": -27.0, "spread": 3.9}, "400 °C": {"r²SCAN": -10.0, "PBEsol": -11.2, "RPBE": -9.0, "spread": 2.2}}, "in_r²SCAN": {"start's_distance_from_the_void_Å": 0.8, "at_the_start": {"neighbours": {"B": {"count": 2, "shortest_Å": 2.56, "mean_Å": 2.71}, "Ru": {"count": 12, "shortest_Å": 2.61, "mean_Å": 2.92}}, "charge_e": 0.76, "volume_Å³": 6.8, "moment_μB": 0.0}, "host_atoms_displaced_over_1_Å_at_the_start": {"B": 4, "Ru": 5}, "rise_in_the_cell's_pressure_on_insertion_GPa": 5.17, "estimated_change_at_a_relaxed_volume_eV": {"solution_energy": -0.33, "barrier": -0.29}, "at_the_top": {"neighbours": {"B": {"count": 1, "shortest_Å": 2.43, "mean_Å": 2.43}, "Ru": {"count": 12, "shortest_Å": 2.38, "mean_Å": 3.01}}, "charge_e": 0.76, "volume_Å³": 6.9, "moment_μB": 0.0, "atoms_near": "Ru -0.26 -1.57 -1.78; B 0.70 2.32 0.13; Ru 1.18 1.30 1.79; Ru -0.73 -2.43 1.19; Ru -1.35 2.21 1.13; Ru -0.46 2.30 -1.62; Ru -2.70 -0.68 1.08; B 0.89 -2.86 -0.06; Ru 1.79 -1.74 1.71; B -2.11 -2.19 -0.41; B -1.22 -0.15 -2.88; B 1.79 1.70 -2.14; Ru 2.34 -1.94 -1.24; Ru 0.04 -0.43 3.26; Ru 3.30 -0.11 0.12; Ru -3.03 1.44 -0.56; Ru -2.95 -0.77 -1.66; B -0.61 1.71 3.08; Ru 0.56 0.70 -3.47"}, "moving_most_across_the_top": "the guest", "at_the_end": {"neighbours": {"B": {"count": 2, "shortest_Å": 2.33}, "Ru": {"count": 12, "shortest_Å": 2.46, "mean_Å": 3.03}}, "charge_e": 0.76, "volume_Å³": 6.9, "moment_μB": 0.0}, "jump_Å": 2.57, "neighbours_left_behind": 8, "other_atoms_that_moved_over_1_Å": ["Ru 2.4", "B 2.2", "Ru 1.5", "B 1.3", "Ru 1.3"], "band": [[0.0, 0.0], [0.3, 0.7], [0.4, 0.71], [0.8, 1.38], [1.2, 2.71], [1.6, 3.16], [2.6, 3.07]], "other_bands'_tops_eV": ["3.80 (unfinished)", "4.95 (unfinished)", "5.17 (unfinished)", "5.41 (unfinished)"], "moved_with_spin": false, "rise_in_the_cell's_pressure_from_start_to_top_GPa": 1.91}}, {"cell": 2, "solution_energy_eV": {"r²SCAN": 3.95, "PBEsol": 4.23, "RPBE": 4.13}, "barrier_eV": {"r²SCAN": 0.52, "PBEsol": 0.49, "RPBE": 0.44}, "top_over_the_element_eV": {"r²SCAN": 4.46, "PBEsol": 4.72, "RPBE": 4.56}, "end_over_start_eV": {"r²SCAN": -0.67, "PBEsol": -0.53, "RPBE": -0.71}, "log10_of_the_hop's_rate_per_s": {"100 °C": {"r²SCAN": 5.9, "PBEsol": 6.3, "RPBE": 7.0, "spread": 1.1}, "400 °C": {"r²SCAN": 9.3, "PBEsol": 9.5, "RPBE": 9.9, "spread": 0.6}}, "in_r²SCAN": {"start's_distance_from_the_void_Å": 1.6, "at_the_start": {"neighbours": {"B": {"count": 2, "shortest_Å": 2.51, "mean_Å": 2.57}, "Ru": {"count": 11, "shortest_Å": 2.36, "mean_Å": 2.77}}, "charge_e": 0.73, "volume_Å³": 5.9, "moment_μB": 0.0, "atoms_near": "Ru -1.86 0.90 -1.14; Ru 0.21 -1.67 1.75; Ru 1.61 1.45 -1.24; B 1.11 2.09 0.84; Ru 1.92 -1.47 -0.91; B 0.22 -2.60 -0.30; Ru -2.26 -0.89 1.06; Ru 2.41 0.11 1.22; Ru -1.37 1.68 1.74; Ru -0.02 -0.38 -2.92; Ru -1.97 -1.84 -1.53; Ru -0.56 3.08 -0.25; B -1.31 -2.80 0.67; Ru 0.76 1.18 2.98; B 1.99 -0.26 -2.75; B -3.34 0.81 0.41"}, "host_atoms_displaced_over_1_Å_at_the_start": {"B": 1, "Ru": 1}, "rise_in_the_cell's_pressure_on_insertion_GPa": 3.64, "estimated_change_at_a_relaxed_volume_eV": {"solution_energy": -0.16, "barrier": -0.06}, "at_the_top": {"neighbours": {"B": {"count": 3, "shortest_Å": 2.35, "mean_Å": 2.61}, "Ru": {"count": 11, "shortest_Å": 2.35, "mean_Å": 2.84}}, "charge_e": 0.72, "volume_Å³": 5.9, "moment_μB": 0.0, "atoms_near": "Ru -1.75 1.56 -0.11; B 0.40 -2.30 0.33; Ru 1.71 1.70 -0.55; Ru 0.24 -1.08 2.23; Ru 2.24 -1.10 -0.21; Ru -1.95 -1.50 -0.93; B 0.48 2.40 1.08; Ru -0.29 -0.10 -2.68; B 1.76 -0.14 -2.18; Ru -2.36 -0.38 1.56; B -1.34 -2.32 1.27; Ru 2.46 0.54 1.83; Ru 0.44 -2.51 -1.79; Ru -1.33 2.19 2.35; Ru -0.50 2.87 -2.03"}, "moving_most_across_the_top": "the guest", "at_the_end": {"neighbours": {"B": {"count": 4, "shortest_Å": 2.41, "mean_Å": 2.65}, "Ru": {"count": 11, "shortest_Å": 2.48, "mean_Å": 2.85}}, "charge_e": 0.75, "volume_Å³": 6.2, "moment_μB": 0.0}, "jump_Å": 2.24, "neighbours_left_behind": 6, "other_atoms_that_moved_over_1_Å": ["Ru 1.9", "Ru 1.2", "B 1.2", "B 1.2", "B 1.1", "B 1.1", "Ru 1.0"], "band": [[0.0, 0.0], [0.1, 0.24], [0.4, 0.54], [0.8, 0.59], [1.2, 0.54], [1.6, 0.07], [1.8, -0.06], [2.0, -0.38], [2.2, -0.56], [2.3, -0.57], [2.2, -0.57]], "other_bands'_tops_eV": ["0.87 (unfinished)", "1.11 (unfinished)", "1.16 (unfinished)", "1.20 (unfinished)", "1.20 (unfinished)"], "moved_with_spin": false, "rise_in_the_cell's_pressure_from_start_to_top_GPa": 0.58}}, {"cell": 2, "took_the_site_of_a_host_atom": "Ru", "doubts": ["Some of these results are doubtful; see the notes after them."], "barrier_eV": {"PBEsol": 2.79, "RPBE": 2.48}, "end_over_start_eV": {"PBEsol": 1.44, "RPBE": 1.23}, "log10_of_the_hop's_rate_per_s": {"100 °C": {"r²SCAN": -22.5, "PBEsol": -24.7, "RPBE": -20.6, "spread": 4.1}, "400 °C": {"r²SCAN": -6.5, "PBEsol": -7.7, "RPBE": -5.4, "spread": 2.3}}, "in_r²SCAN": {"start's_distance_from_the_void_Å": 2.3, "at_the_start": {"neighbours": {"B": {"count": 2, "shortest_Å": 2.64, "mean_Å": 2.71}, "Ru": {"count": 14, "shortest_Å": 2.67, "mean_Å": 3.09}}, "charge_e": 0.78, "volume_Å³": 7.2, "moment_μB": 0.0}, "host_atoms_displaced_over_1_Å_at_the_start": {"B": 6, "Ru": 4}, "rise_in_the_cell's_pressure_on_insertion_GPa": 4.99, "estimated_change_at_a_relaxed_volume_eV": {"solution_energy": -0.3, "barrier": -0.28}, "at_the_top": {"neighbours": {"B": {"count": 3, "shortest_Å": 2.37, "mean_Å": 2.61}, "Ru": {"count": 12, "shortest_Å": 2.83, "mean_Å": 3.08}}, "charge_e": 0.8, "volume_Å³": 7.2, "moment_μB": 0.0, "atoms_near": "B -1.14 -1.87 0.90; B 0.20 1.85 -1.76; Ru 2.17 1.08 -1.47; Ru -1.95 1.11 -1.74; B 1.83 -1.36 1.79; Ru 2.48 0.71 1.38; Ru 2.51 -1.52 -0.37; B 1.67 -1.04 -2.22; Ru -1.95 2.00 1.04; B -1.55 -0.93 -2.38; Ru 0.52 1.38 2.70; Ru -0.28 -1.26 2.80; Ru 0.20 0.23 -3.13; Ru -2.61 -0.76 1.78; Ru 0.73 -2.97 1.14; Ru -2.86 -1.37 -0.79; Ru -0.99 -3.19 -0.57; Ru -0.84 3.38 -0.85"}, "moving_most_across_the_top": "Ru, 3.4 Å from the guest", "at_the_end": {"neighbours": {"B": {"count": 3, "shortest_Å": 2.52, "mean_Å": 2.59}, "Ru": {"count": 11, "shortest_Å": 2.81, "mean_Å": 3.03}}, "charge_e": 0.79, "volume_Å³": 7.3, "moment_μB": 0.0}, "jump_Å": 3.16, "neighbours_left_behind": 10, "other_atoms_that_moved_over_1_Å": ["Ru 3.0", "B 2.2", "Ru 1.9", "B 1.6", "Ru 1.3", "Ru 1.2", "B 1.1"], "band": [[0.0, 0.0], [0.3, 0.73], [0.5, 2.61], [0.5, 2.01], [0.6, 1.37], [0.6, 1.14], [0.7, 1.51], [0.9, 2.24], [0.9, 1.6], [1.9, 1.53], [3.2, 1.33]], "band's_warnings": ["neb_end_point"], "other_bands'_tops_eV": ["2.83 (unfinished)", "3.68 (unfinished)", "3.97 (unfinished)"], "moved_with_spin": false, "rise_in_the_cell's_pressure_from_start_to_top_GPa": 1.86}, "notes_on_the_results": {"doubts": ["The motion across the top is chiefly that of other atoms, so the barrier of the hopping atom's own step may differ."]}}, {"cell": 3, "solution_energy_eV": {"r²SCAN": 2.49, "PBEsol": 2.84, "RPBE": 2.67}, "barrier_eV": {"r²SCAN": 0.85, "PBEsol": 0.66, "RPBE": 0.81}, "top_over_the_element_eV": {"r²SCAN": 3.33, "PBEsol": 3.5, "RPBE": 3.48}, "end_over_start_eV": {"r²SCAN": 0.6, "PBEsol": 0.5, "RPBE": 0.48}, "log10_of_the_hop's_rate_per_s": {"100 °C": {"r²SCAN": 1.4, "PBEsol": 3.9, "RPBE": 2.0, "spread": 2.5}, "400 °C": {"r²SCAN": 6.8, "PBEsol": 8.2, "RPBE": 7.1, "spread": 1.4}}, "in_r²SCAN": {"start's_distance_from_the_void_Å": 1.2, "at_the_start": {"neighbours": {"B": {"count": 5, "shortest_Å": 2.32, "mean_Å": 2.63}, "Ru": {"count": 12, "shortest_Å": 2.54, "mean_Å": 2.99}}, "charge_e": 0.77, "volume_Å³": 6.4, "moment_μB": 0.0}, "host_atoms_displaced_over_1_Å_at_the_start": {"Ru": 1}, "rise_in_the_cell's_pressure_on_insertion_GPa": 4.1, "estimated_change_at_a_relaxed_volume_eV": {"solution_energy": -0.24, "barrier": 0.09}, "at_the_top": {"neighbours": {"B": {"count": 3, "shortest_Å": 2.29, "mean_Å": 2.31}, "Ru": {"count": 10, "shortest_Å": 2.37, "mean_Å": 2.78}}, "charge_e": 0.73, "volume_Å³": 5.7, "moment_μB": 0.0, "atoms_near": "B 0.60 2.21 0.13; B -1.12 1.96 0.45; B -1.76 -1.46 0.44; Ru 1.52 -0.38 1.78; Ru -0.75 -1.78 -1.52; Ru -0.22 1.71 -1.88; Ru 1.82 -0.57 -1.71; Ru -2.57 0.46 0.94; Ru -0.12 -2.71 0.83; Ru -0.88 -0.91 2.59; Ru 0.11 1.78 2.30; Ru -2.38 0.25 -1.86; B 1.31 -2.60 -1.55; B 2.86 1.38 -1.33; Ru 2.51 -2.35 0.31; Ru 2.53 2.21 1.23"}, "moving_most_across_the_top": "the guest", "at_the_end": {"neighbours": {"B": {"count": 3, "shortest_Å": 2.61, "mean_Å": 2.66}, "Ru": {"count": 13, "shortest_Å": 2.46, "mean_Å": 2.95}}, "charge_e": 0.75, "volume_Å³": 6.4, "moment_μB": 0.0}, "jump_Å": 2.19, "neighbours_left_behind": 8, "other_atoms_that_moved_over_1_Å": ["B 1.5", "Ru 1.5", "B 1.4", "Ru 1.1"], "band": [[0.0, 0.0], [0.1, 0.08], [0.5, 0.41], [0.9, 0.88], [1.4, 0.74], [1.6, 0.86], [1.8, 0.76], [2.0, 0.57], [2.0, 0.63], [2.1, 0.75], [2.2, 0.68]], "band's_warnings": ["neb_end_point"], "other_bands'_tops_eV": ["1.10 (unfinished)", "1.97 (unfinished)", "2.04 (unfinished)", "2.23 (unfinished)", "2.07 (unfinished)"], "moved_with_spin": false, "rise_in_the_cell's_pressure_from_start_to_top_GPa": -0.96}}, {"cell": 3, "solution_energy_eV": {"r²SCAN": 1.76, "PBEsol": 2.18, "RPBE": 1.96}, "barrier_eV": {"r²SCAN": 2.2, "PBEsol": 2.27, "RPBE": 2.07}, "top_over_the_element_eV": {"r²SCAN": 3.96, "PBEsol": 4.45, "RPBE": 4.03}, "end_over_start_eV": {"r²SCAN": 1.14, "PBEsol": 1.03, "RPBE": 0.95}, "log10_of_the_hop's_rate_per_s": {"100 °C": {"r²SCAN": -16.8, "PBEsol": -17.8, "RPBE": -15.1, "spread": 2.7}, "400 °C": {"r²SCAN": -3.3, "PBEsol": -3.9, "RPBE": -2.4, "spread": 1.5}}, "in_r²SCAN": {"start's_distance_from_the_void_Å": 0.8, "at_the_start": {"neighbours": {"B": {"count": 2, "shortest_Å": 2.64, "mean_Å": 2.71}, "Ru": {"count": 12, "shortest_Å": 2.69, "mean_Å": 2.94}}, "charge_e": 0.77, "volume_Å³": 6.9, "moment_μB": 0.0, "atoms_near": "B 0.44 -2.21 -1.37; Ru 0.67 1.32 2.25; Ru -1.32 -1.17 -2.08; Ru 0.07 -2.65 0.67; Ru -0.95 2.53 -0.59; B -1.69 1.04 -1.95; Ru 0.39 1.36 -2.44; Ru 2.13 -0.70 1.78; Ru -0.31 -1.04 2.68; Ru -2.87 0.60 -0.34; Ru 1.89 -0.94 -2.13; Ru 2.04 2.30 0.05; B 2.39 1.09 -1.71; B 0.24 3.00 1.10; Ru -1.92 1.98 1.79; Ru -2.73 -0.54 2.01"}, "host_atoms_displaced_over_1_Å_at_the_start": {"B": 7, "Ru": 16}, "rise_in_the_cell's_pressure_on_insertion_GPa": 4.68, "estimated_change_at_a_relaxed_volume_eV": {"solution_energy": -0.31, "barrier": -0.15}, "at_the_top": {"neighbours": {"B": {"count": 3, "mean_Å": 2.65}, "Ru": {"count": 12, "shortest_Å": 2.48, "mean_Å": 3.01}}, "charge_e": 0.77, "volume_Å³": 6.9, "moment_μB": 0.0, "atoms_near": "B -2.16 0.50 -1.08; Ru 1.72 -1.78 -0.06; Ru -1.70 1.90 0.50; B 2.37 -0.07 -1.28; Ru -0.63 1.87 -1.95; B -0.08 -2.60 -1.01; Ru 1.59 2.03 1.21; Ru -2.03 -1.78 -1.06; Ru -0.32 0.65 2.88; Ru -0.45 -2.68 1.22; Ru 1.46 -1.04 2.46; Ru -0.21 -1.45 -2.88; B -0.32 2.58 1.99; Ru 1.80 2.51 -1.31; Ru 3.28 -0.04 0.82; Ru 1.55 0.59 -3.12; Ru -3.54 0.04 0.48"}, "moving_most_across_the_top": "Ru, 2.5 Å from the guest", "at_the_end": {"neighbours": {"B": {"count": 2, "shortest_Å": 2.51, "mean_Å": 2.56}, "Ru": {"count": 13, "shortest_Å": 2.62, "mean_Å": 3.07}}, "charge_e": 0.77, "volume_Å³": 7.1, "moment_μB": 0.0}, "jump_Å": 2.16, "neighbours_left_behind": 7, "other_atoms_that_moved_over_1_Å": ["Ru 2.7", "B 2.1", "B 1.6", "Ru 1.6", "Ru 1.4", "Ru 1.1"], "band": [[0.0, 0.0], [0.2, 0.35], [0.5, 1.25], [0.9, 1.94], [1.2], [1.5, 2.08], [1.6, 2.02], [1.6, 1.96], [1.7, 1.5], [1.9, 1.41], [2.2, 1.25]], "other_bands'_tops_eV": ["2.47", "3.53 (unfinished)"], "moved_with_spin": false, "rise_in_the_cell's_pressure_from_start_to_top_GPa": 1.09}}], "run_times": ["a search for paths on the learned potential PET-MAD-S 1.6 (109 atoms): 6,844 s on 16 vCPUs (AMD EPYC).", "r²SCAN relaxations and elastic bands in our DFT code, for a guest in a void, 14 runs (109 atoms): 25 to 168 s each on one H100.", "searches for saddles and their ends with a learned potential, and not DFT, 6 runs (109 atoms): 4 to 42 s each on one shared H100.", "searches for lower electronic states, and single points in r²SCAN, PBEsol and RPBE, in our DFT code, 7 runs (108 to 109 atoms): 31 to 101 s each on one H100.", "a search for paths on the learned potential PET-MAD-S 1.6, 3 runs (109 atoms): 2,038 to 2,821 s each on 4 vCPUs (AMD EPYC).", "r²SCAN relaxation of an element's crystal in our DFT code (1 atoms): 8 s on 8 vCPUs (AMD EPYC).", "PBEsol relaxation of an element's crystal in our DFT code (1 atoms): 6 s on 8 vCPUs (AMD EPYC).", "RPBE relaxation of an element's crystal in our DFT code (1 atoms): 7 s on 8 vCPUs (AMD EPYC).", "searches for lower electronic states, and single points in r²SCAN, PBEsol and RPBE, in our DFT code, 2 runs (108 atoms): 33 to 41 s each on one H200."]}